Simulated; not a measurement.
{"formula": "Hf2Ag3Au", "space_group": "P4mm", "property": "magnetic ground state among collinear orders", "method": {"name": "r²SCAN", "program": "dft", "known_error": "On metals with no moment on V to Ni or in an f shell in our tests, it told rightly whether a magnet has a net moment or is an antiferromagnet in 4 of 7, gave moments to 7 of 18 that have no magnetic order, and made weak magnets' moments several times too large. Its competing phases and elements may have used any of our builds. Put on one zero, their energies agreed within 0.13 meV per atom in nine of ten, but about one magnetic run in fifty ended in another state."}, "notes": ["The moments are spins alone, and a site's is that within a sphere whose radius is about 0.4 of its atom's shortest bond.", "A label such as Hf1 counts that element's sites, in the structure's order.", "The values with spin–orbit coupling rest on a further run, with no atom moved and the spins started along c. All the others leave it out."], "caution": "Some of these results are doubtful; see the notes after them.", "structure": {"cell": {"a": 3.523, "c": 8.887}, "sites": [["Hf", "1a", 0, 0, 0], ["Hf", "1b", 0.5, 0.5, 0.4936], ["Ag", "1a", 0, 0, 0.327], ["Ag", "1a", 0, 0, 0.6675], ["Ag", "1b", 0.5, 0.5, 0.8228], ["Au", "1b", 0.5, 0.5, 0.1626]], "relaxed_in": "r²SCAN", "starting_structure": "a calculated one from the Open Quantum Materials Database"}, "values": {"magnetic_order": "antiferromagnetic", "kind_of_order_is_decided_in_this_method": false, "net_moment_μB_per_formula_unit": 0.0, "site_moments_μB": {"Hf1": [0.17, -0.17], "Hf2": [0.21, -0.21]}, "with_spin_orbit": {"sizes_of_spin_moments_μB": {"Hf": 0.19}}, "without_it_on_the_same_k_points": {"sizes_of_spin_moments_μB": {"Hf": 0.2}}, "list_of_orders": [{"order": "parallel spins", "energy_meV_per_magnetic_atom": 0}, {"order": "spins opposed in all of the Hf1–Hf2 pairs at 5.05 Å and all at 5.14 Å", "energy_meV_per_magnetic_atom": 0.0}, {"order": "the ground state's order (spins opposed in none of the Hf1–Hf2 pairs at 5.05 Å and all at 5.14 Å)", "energy_meV_per_magnetic_atom": 0.4}, {"order": "spins opposed in all of the Hf1–Hf2 pairs at 5.05 Å and none at 5.14 Å", "energy_meV_per_magnetic_atom": 2.8}]}, "ground_state": {"method": "r²SCAN", "program": "dft", "energy_above_hull_meV_per_atom": 84}, "notes_on_the_results": {"notes": ["By their coarse meshes of k-points, the list's energies can be several meV off.", "The magnetic order is undecided, since the lowest states are too close to rank with confidence. One of them has a net moment of 0.7 μB per formula unit, and the values are for another. Spins are parallel out to 5.05 Å, and opposed in all of the Hf1–Hf2 pairs at 5.14 Å and in none of the Hf1–Hf1 pairs at 7.05 Å. The spins form (001) layers 4.5 Å apart, two up and two down. DFT often gives a metal weak moments that the real one lacks, so this one's may not be real.", "This is the lowest state found from seven collinear starts. The list's distances and energies, per Hf, are from rougher runs with fewer k-points, on the structure relaxed from parallel spins. With the full k-points, and relaxed only where that promised a gain, this state lies 1.3 meV per Hf below parallel spins. Relaxing this order promised next to no gain, so its structure is the one to which the parallel start relaxed. The list leaves out the state without moments, which lies at +16.9."]}}